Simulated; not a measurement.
{"title": "The residual resistivity of CoSi2 (fluorite) with C between the sites (begun at the place that a DFT search chose), 12.1 for each 100 of all its sites", "composition, at.%": {"Co": 29.7, "Si": 59.5, "C": 10.8}, "the perfect crystal": "CoSi2 (fluorite), Fm-3m (225)", "series": ["The residual resistivity of CoSi2 (fluorite) with C between the sites (begun at the place that a DFT search chose)", "The residual resistivity of CoSi2 (fluorite) with defects, about 12 for each 100 of all the crystal's sites", "The residual resistivity of conductors with C between the sites, about 12 for each 100 of all the crystal's sites"], "method": "The Kubo–Greenwood formula, summed by our own script on the levels and velocities of plane-wave PAW DFT in VASP 6.6.1, in PBEsol, r²SCAN and LDA, all on structures that PBEsol relaxed at 520 eV on 2×2×2 k-points. Each method has one self-consistent run on each cell, on 8 other inequivalent k-points, at 400 eV, with a Gaussian smearing of 0.1 eV and the PBE PAW datasets C, Si and Co. The moments are collinear and began parallel, but were free to turn over, and no other magnetic order was tried. Each spin's resistivity is fitted alone, and the two are combined in parallel, as if no spin flipped. PBEsol comes first, since r²SCAN tends to overestimate metals' moments. Since weak moments are easily lost, each run's charge first settled without spin, and moments of 0.8 μB on each Co then had 20 steps of plain mixing, before Pulay's. The atoms' relaxation lacked that care, and may have had smaller moments or none. The perfect crystal was run without spin. A periodic cell conducts perfectly by itself, so each one's conductivity, as a mean over directions, was summed with an added scattering rate η of 0.1 to 0.5 eV (a Lorentzian's half width), and fitted to 1/(ρ + aη) + cη. The result is the cells' mean ρ, and the extrapolation is our own. The atoms are at rest, so it leaves out phonons, as well as grain boundaries, surfaces, spin–orbit coupling and localisation beyond the cell.", "structures found by": "Three supercells of different shapes each had 69 Co and 138 Si sites. In each, 25 C atoms were put at random, but at least 2.45 Å apart, on images of one place. That place is the lowest that our other runs' first search by DFT found for a lone one, as the learned potential PET-MAD then relaxed it. The potential's own search chose another. Each cell was shaken and relaxed on PET-MAD, and PBEsol then relaxed its atoms and its cell. The disorder is frozen in, and wasn't annealed. We didn't calculate whether the crystal would hold so much, or would hold it in this form, so a real film may instead have other defects, clusters or a second phase.", "our tests": "We compared about 680 of our results with about 3 defects for each 100 sites, in PBEsol, with the dilute limit by another method and program, which they needn't match exactly. In hosts with ample carriers, about 530 defects with no spin gave a median of 0.99 times that limit, with four fifths between 0.78 and 1.22 times, and all between 0.3 and 2.5. Another 70 weak scatterers, whose limit is under 5 µΩ·cm, gave 0.8 to 2.3 times, and 34 that were run with spin 0.2 to 1.9. In semimetals and other hosts with few carriers, 46 gave 0.1 to 3.3 times. That leaves out the cases that we call unresolved and ten whose guests lay in another place, and no larger amount was compared. The functionals share these errors, so their spread is no bound on them.", "lab check": "This method narrowly passed its lab check on crystals. r²SCAN (or PBEsol, for three with moments) was off by a factor of 1.32 on average, where our limit for passing is 1.35, against the measured residual resistivities of 21 crystals with 2 to 26% of vacancies or solutes. It gave 0.6 to 1.3 times the measured value, but 3.5 times for one nitride whose perfect crystal is unstable. It put in the right order all ten pairs that differ only in amount, and whose measured values differ by over 20%. None had interstitials or exchanged atoms, and none was of NiAl, TiN, Ru, Mo, Rh or Ir.", "doubts": ["Some of these results are doubtful; see the notes after them."], "results": {"PBEsol": {"the residual resistivity, in µΩ·cm": 142, "the same from each cell alone, µΩ·cm": [165, 134, 127], "the same from η of 0.2 to 0.6 eV, µΩ·cm": 146, "the same for each spin alone, along the starting moments and against them, as a mean over the cells with spin, µΩ·cm": [280, 280], "the same for the perfect crystal, which should give zero, µΩ·cm": 0.4, "states at the Fermi level, per eV and atom": 0.28, "the perfect crystal's states there": 0.34, "mean and largest size of an atom's moment, μB": [0.0, 0.0], "each cell's net moment and the sum of its atoms' moments' sizes, μB": [[0.0, 0.0], [0.0, 0.0], [0.0, 0.0]]}, "r²SCAN": {"the residual resistivity, in µΩ·cm": 150, "the same from each cell alone, µΩ·cm": [175, 139, 135], "the same from η of 0.2 to 0.6 eV, µΩ·cm": 154, "the same for each spin alone, along the starting moments and against them, as a mean over the cells with spin, µΩ·cm": [300, 300], "the same for the perfect crystal, which should give zero, µΩ·cm": 0.3, "states at the Fermi level, per eV and atom": 0.25, "the perfect crystal's states there": 0.31, "mean and largest size of an atom's moment, μB": [0.0, 0.04], "each cell's net moment and the sum of its atoms' moments' sizes, μB": [[0.1, 0.1], [0.0, 0.0], [0.0, 0.0]]}, "LDA": {"the residual resistivity, in µΩ·cm": 140, "the same from each cell alone, µΩ·cm": [163, 132, 126], "the same from η of 0.2 to 0.6 eV, µΩ·cm": 144, "the same for each spin alone, along the starting moments and against them, as a mean over the cells with spin, µΩ·cm": [280, 280], "the same for the perfect crystal, which should give zero, µΩ·cm": 0.4, "states at the Fermi level, per eV and atom": 0.28, "the perfect crystal's states there": 0.34, "mean and largest size of an atom's moment, μB": [0.0, 0.0], "each cell's net moment and the sum of its atoms' moments' sizes, μB": [[0.0, 0.0], [0.0, 0.0], [0.0, 0.0]]}}, "the methods' range, as % of their mean": 7, "the resistivity over the number of defects for each 100 of all the sites, µΩ·cm": {"PBEsol": 12, "r²SCAN": 12, "LDA": 12}, "each element's rough share of the states at the Fermi level within the atoms' spheres, in PBEsol, %": {"Co": 71, "Si": 20, "C": 8}, "cells with as many guests that began elsewhere (each has its own random arrangements)": {"begun at the place that a learned potential chose": {"r²SCAN": {"their mean energy over these cells', eV for each guest": 0.21, "the residual resistivity, in µΩ·cm": 329}, "PBEsol": {"their mean energy over these cells', eV for each guest": 0.2, "the residual resistivity, in µΩ·cm": 302}, "LDA": {"their mean energy over these cells', eV for each guest": 0.21, "the residual resistivity, in µΩ·cm": 298}}, "begun near sites of Co, with those atoms pushed between the sites instead": {"r²SCAN": {"their mean energy over these cells', eV for each guest": 0.41, "the residual resistivity, in µΩ·cm": 353}, "PBEsol": {"their mean energy over these cells', eV for each guest": 0.28, "the residual resistivity, in µΩ·cm": 324}, "LDA": {"their mean energy over these cells', eV for each guest": 0.32, "the residual resistivity, in µΩ·cm": 321}}}, "the relaxed cells, in PBEsol": {"density, g/cm³": 4.86, "the perfect crystal's density, g/cm³": 5.09, "swelling over the perfect crystal with as many sites, % by volume (unsure by 0.5 points or more)": 8.6, "a guest's mean number of host atoms within 1.25 times its distance from the second nearest": {"Si": 2.5, "Co": 2.0}, "the largest principal strain of any cell against the perfect crystal, at equal volumes, % (unsure by up to 2 points)": 2.2, "rms move of the atoms from their sites, Å": 0.33, "shortest and typical distance from an atom of the first element to the nearest of the second, Å": {"C–C": [1.45, 3.02], "C–Co": [1.73, 1.92], "C–Si": [1.75, 1.82], "Co–Co": [2.71, 3.67], "Co–Si": [2.12, 2.23], "Si–Si": [2.34, 2.54]}}, "the first cell": {"vectors, Å": [[5.281, -8.314, 8.235], [-10.749, -8.4, -2.711], [8.001, -8.271, -10.99]], "atoms, Å": [["C", 1.54, -3.99, 2.92], ["C", -1.45, -15.27, -8.23], ["C", 8.74, -16.09, -1.07], ["C", 8.68, -16.22, -4.28], ["C", 3.58, -12.2, -0.31], ["C", -0.54, -6.8, -1.86], ["C", -5.83, -12.46, 1.78], ["C", -3.12, -10.05, -3.97], ["C", 1.32, -20.99, -5.97], ["C", 0.17, -15.36, 1.32], ["C", 9.44, -13.93, 0.83], ["C", 3.68, -13.65, -9.13], ["C", -4.13, -12.48, -5.4], ["C", -3.55, -5.88, -1.23], ["C", 1.79, -11.49, -9.73], ["C", 6.51, -13.93, -4.1], ["C", -6.27, -9.64, -5.33], ["C", 4.41, -11.59, -6.92], ["C", -0.12, -4.17, -1.36], ["C", 1.32, -9.59, 2.74], ["C", 2.46, -14.82, -0.64], ["C", 6.47, -13.84, -1.24], ["C", 0.91, -5.69, -4.11], ["C", 4.53, -11.64, -3.74], ["C", 2.03, -12.84, -2.71], ["Si", 1.27, -15.5, -9.63], ["Si", 3.54, -13.17, -7.28], ["Si", 3.56, -12.03, -9.99], ["Si", 6.7, -9.54, -6.9], ["Si", 6.62, -9.62, -9.66], ["Si", -1.49, -15.31, -10.01], ["Si", 1.14, -17.95, -6.8], ["Si", 3.98, -15.63, -4.19], ["Si", 3.95, -15.6, -6.83], ["Si", 6.53, -12.06, -3.9], ["Si", 6.28, -12.32, -7.17], ["Si", -1.51, -17.87, -6.72], ["Si", -1.53, -17.91, -9.73], ["Si", 1.23, -15.45, -6.86], ["Si", 3.94, -18.27, -4.18], ["Si", 6.91, -15.65, -0.87], ["Si", 6.85, -15.74, -4.46], ["Si", 9.34, -12.1, -1.42], ["Si", 9.31, -12.11, -4.0], ["Si", 1.27, -18.1, -4.16], ["Si", 6.47, -18.08, -1.35], ["Si", 4.13, -7.24, -6.61], ["Si", 9.72, -14.56, -0.92], ["Si", 1.25, -20.79, -1.5], ["Si", 1.28, -20.72, -4.04], ["Si", 3.97, -18.18, -1.36], ["Si", -1.46, -12.58, -9.69], ["Si", 1.35, -9.84, -6.74], ["Si", -1.42, -15.23, -6.43], ["Si", 1.18, -12.81, -4.38], ["Si", 1.21, -12.63, -6.9], ["Si", 4.14, -9.55, -4.08], ["Si", 4.05, -9.68, -6.82], ["Si", -4.11, -15.18, -6.89], ["Si", -4.06, -15.26, -9.72], ["Si", -1.37, -12.52, -6.85], ["Si", 1.32, -15.46, -4.12], ["Si", 4.62, -12.24, -1.84], ["Si", 3.55, -13.26, -3.81], ["Si", 6.64, -9.4, -1.35], ["Si", 6.73, -9.43, -4.15], ["Si", -1.4, -15.24, -3.94], ["Si", 1.3, -18.1, -1.38], ["Si", 4.2, -15.66, 1.79], ["Si", 4.07, -15.61, -1.33], ["Si", 6.5, -12.11, 1.39], ["Si", 6.85, -11.94, -1.16], ["Si", -1.41, -17.94, -1.41], ["Si", -1.43, -17.91, -4.02], ["Si", 1.14, -15.57, -1.62], ["Si", 1.35, -7.03, -6.7], ["Si", -6.83, -12.57, -7.03], ["Si", -1.46, -20.54, -1.4], ["Si", -3.92, -9.83, -7.04], ["Si", -4.02, -12.58, -7.23], ["Si", -1.21, -9.96, -3.98], ["Si", -1.33, -9.93, -6.84], ["Si", 1.6, -7.36, -3.93], ["Si", -1.32, -12.57, -4.0], ["Si", 1.38, -9.73, -1.53], ["Si", 1.33, -9.85, -4.18], ["Si", 4.01, -6.82, -1.4], ["Si", 4.07, -6.84, -4.14], ["Si", -3.91, -12.72, -3.64], ["Si", -1.42, -15.21, -1.33], ["Si", 1.34, -12.52, 1.52], ["Si", 1.86, -12.14, -1.03], ["Si", 3.96, -9.44, 1.35], ["Si", 4.0, -9.41, -1.49], ["Si", -4.14, -15.29, -1.27], ["Si", -4.08, -15.26, -4.01], ["Si", -1.3, -12.59, -1.3], ["Si", 1.84, -15.17, 1.91], ["Si", 3.85, -12.19, 4.05], ["Si", 4.02, -12.0, 1.51], ["Si", 6.61, -9.58, 4.13], ["Si", 6.6, -9.5, 1.36], ["Si", -1.64, -15.27, 1.4], ["Si", 6.58, -12.19, 4.03], ["Si", -7.04, -9.59, -3.69], ["Si", -1.45, -18.05, 1.12], ["Si", -4.02, -6.94, -3.84], ["Si", -4.69, -9.23, -4.48], ["Si", -2.01, -6.78, -0.8], ["Si", -0.84, -6.4, -3.69], ["Si", 1.66, -3.99, -1.59], ["Si", -4.12, -12.57, -1.18], ["Si", -1.35, -9.93, 1.39], ["Si", -1.32, -9.84, -1.28], ["Si", 1.23, -6.95, 1.22], ["Si", 1.36, -6.92, -1.44], ["Si", -6.79, -12.62, -1.44], ["Si", -6.64, -12.59, -4.15], ["Si", -4.13, -9.98, -1.25], ["Si", -1.34, -12.57, 1.34], ["Si", 1.17, -9.65, 4.52], ["Si", 1.3, -9.66, 0.95], ["Si", 3.83, -6.85, 4.1], ["Si", 3.93, -6.9, 1.34], ["Si", -3.97, -12.61, 1.43], ["Si", -1.44, -15.27, 4.2], ["Si", -4.14, -4.12, -1.39], ["Si", 1.18, -12.4, 4.03], ["Si", 3.8, -9.5, 6.89], ["Si", 3.9, -9.48, 4.22], ["Si", -4.09, -15.36, 4.11], ["Si", -4.13, -15.37, 1.4], ["Si", -1.39, -12.61, 4.12], ["Si", -9.47, -9.7, -4.1], ["Si", -6.82, -7.0, -1.35], ["Si", -6.78, -9.88, -1.25], ["Si", 3.92, -15.56, -9.45], ["Si", -4.35, -7.52, -1.02], ["Si", 6.51, -12.43, -9.69], ["Si", -1.79, -3.66, -1.64], ["Si", -9.45, -9.78, -1.44], ["Si", -4.1, -9.95, 1.47], ["Si", 6.58, -15.41, -6.93], ["Si", -1.32, -7.15, 1.45], ["Si", 8.74, -12.01, -6.45], ["Si", 1.22, -4.17, 1.11], ["Si", 1.1, -18.0, -9.63], ["Si", -3.96, -12.62, 4.11], ["Si", 6.48, -18.23, -4.07], ["Si", -1.43, -9.9, 4.08], ["Si", 9.48, -14.6, -4.27], ["Si", 1.16, -6.76, 4.09], ["Si", 1.42, -20.23, -7.6], ["Si", -7.5, -12.18, 0.97], ["Si", 3.92, -18.21, -6.91], ["Si", 6.57, -20.94, -4.19], ["Si", 4.0, -9.62, -9.48], ["Si", 9.07, -18.05, -4.01], ["Si", 12.01, -15.23, -1.43], ["Si", 11.99, -15.11, -4.11], ["Si", 3.92, -20.88, -4.16], ["Si", -1.41, -15.29, -12.52], ["Si", 0.97, -13.07, -9.76], ["Co", -0.14, -16.67, -11.09], ["Co", 2.66, -14.05, -10.93], ["Co", 5.18, -10.92, -10.99], ["Co", -0.39, -19.15, -8.2], ["Co", 2.53, -16.82, -8.23], ["Co", 5.39, -14.11, -8.31], ["Co", 7.92, -10.99, -8.35], ["Co", 2.56, -19.56, -5.6], ["Co", 5.29, -16.89, -5.56], ["Co", 7.65, -13.67, -5.51], ["Co", 5.3, -19.63, -2.73], ["Co", 7.75, -16.81, -2.62], ["Co", 10.63, -13.59, -2.68], ["Co", -2.75, -13.88, -11.09], ["Co", -2.76, -16.51, -8.26], ["Co", -0.12, -14.03, -8.16], ["Co", 2.78, -11.06, -8.03], ["Co", 5.31, -8.29, -8.23], ["Co", -0.12, -16.66, -5.36], ["Co", 2.58, -14.2, -5.57], ["Co", 5.44, -10.88, -5.45], ["Co", -0.08, -19.34, -2.73], ["Co", 2.68, -16.89, -2.81], ["Co", 5.42, -14.26, -2.66], ["Co", 7.95, -10.84, -2.68], ["Co", 5.3, -16.87, 0.17], ["Co", 7.65, -13.54, 0.11], ["Co", -5.41, -13.88, -8.4], ["Co", -2.63, -11.22, -8.32], ["Co", -2.79, -13.8, -5.42], ["Co", 0.0, -11.26, -5.45], ["Co", 2.71, -8.41, -5.46], ["Co", -2.75, -16.57, -2.65], ["Co", 0.04, -13.95, -2.74], ["Co", 2.83, -10.9, -2.86], ["Co", 5.4, -8.09, -2.78], ["Co", -0.04, -16.66, 0.0], ["Co", 3.17, -13.93, 0.67], ["Co", 5.21, -10.79, -0.08], ["Co", 5.16, -13.66, 2.48], ["Co", 7.91, -10.95, 2.69], ["Co", -5.4, -11.31, -5.83], ["Co", -2.65, -8.72, -5.33], ["Co", -5.44, -13.95, -2.66], ["Co", -2.71, -11.23, -2.6], ["Co", 0.0, -8.5, -2.76], ["Co", 2.62, -5.53, -2.88], ["Co", -2.77, -13.93, 0.05], ["Co", 0.1, -11.26, 0.0], ["Co", 2.61, -8.24, -0.12], ["Co", -2.7, -16.71, 2.77], ["Co", -0.03, -14.0, 2.73], ["Co", 2.57, -10.88, 2.76], ["Co", 5.24, -8.24, 2.81], ["Co", 5.26, -11.0, 5.51], ["Co", -8.09, -11.22, -2.73], ["Co", -5.53, -8.39, -2.58], ["Co", -2.74, -5.28, -2.95], ["Co", -5.55, -11.25, 0.14], ["Co", -2.77, -8.63, 0.15], ["Co", -0.13, -5.57, -0.1], ["Co", -5.37, -14.09, 2.75], ["Co", -2.67, -11.28, 2.73], ["Co", -0.03, -8.43, 2.76], ["Co", 2.51, -5.68, 2.59], ["Co", -2.76, -13.95, 5.49], ["Co", -0.12, -11.19, 5.51], ["Co", 2.44, -8.14, 5.58], ["Co", 5.24, -8.3, 8.18]]}, "notes_on_the_results": {"doubts": ["In the relaxation up to 13 of a cell's atoms on sites moved by over 0.6 Å, so many of its defects may have changed their form, and the name says only how they began.", "Up to 4 of a cell's light atoms ended within 1.6 Å of another, and so are bonded to each other.", "A relaxation stopped early, with forces of up to 0.23 eV/Å and pressures of up to 0.2 GPa."]}, "run_times": ["relaxations with the learned potential PET-MAD, and not DFT, 5 runs (55 to 232 atoms): 25 to 300 s each on 4 vCPUs (AMD EPYC).", "PBEsol test for moments, in VASP, 4 runs (207 to 232 atoms): 1,656 to 2,664 s each on 32 vCPUs (AMD EPYC, Intel Xeon).", "PBEsol relaxation, in VASP, 12 runs (207 to 232 atoms): 954 to 6,895 s each on 32 vCPUs (AMD EPYC, Intel Xeon).", "r²SCAN single point with optical matrix elements, in VASP, 6 runs (207 to 232 atoms): 1,421 to 10,362 s each on 32 vCPUs (AMD EPYC, Intel Xeon).", "PBEsol single point with optical matrix elements, in VASP, 6 runs (207 to 232 atoms): 939 to 6,600 s each on 32 vCPUs (AMD EPYC, Intel Xeon).", "LDA single point with optical matrix elements, in VASP, 6 runs (207 to 232 atoms): 1,078 to 6,665 s each on 32 vCPUs (AMD EPYC, Intel Xeon)."]}